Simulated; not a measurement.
{"formula": "Eu3GaP3", "space_group": "Cmce", "property": "Bader charges", "method": {"name": "r²SCAN+rVV10, with Bader's analysis of the density", "program": "our DFT code", "known_error": "In our tests on over 100 crystals, our DFT code's and VASP's mean charges of an element differed by 0.01 e in the median, and by about 0.3 e at most, in perchlorates, where our DFT code's match a calculation with all the electrons."}, "notes": ["Sites are numbered by element in the order of the structure's list, and are given only where an element's atoms differ by 0.05 e or more.", "A Bader charge is not an oxidation state: in a salt it's usually smaller, and in an alloy it also counts how the atoms share the space.", "Our own script averages the atoms' charges, and gives any maximum of the density on a bond between two like atoms of a non-metal or metalloid to those atoms.", "Electrons between the atoms, as in an electride, count as an atom's unless the density has a maximum there.", "The remaining notes are on the crystal's structure and ground state.", "r²SCAN can make the volume of a compound of divalent Eu 5% too small."], "caution": "The crystal's structure or ground state is in some doubt; see the notes after the results.", "values": {"mean_charges_e": {"Eu": 1.38, "Ga": 0.57, "P": -1.57}, "charges_of_unlike_sites_e": {"P1": -1.46, "P2": -1.62}, "mean_basin_volumes_Å3": {"Eu": 20.8, "Ga": 13.3, "P": 31.4}}, "structure": {"cell": {"a": 18.212, "b": 6.179, "c": 12.072}, "sites": [["Eu", "8f", 0, 0.1836, 0.1472], ["Eu", "16g", 0.1759, 0.1952, 0.8678], ["Ga", "8d", 0.4129, 0, 0], ["P", "8f", 0, 0.2129, 0.3929], ["P", "16g", 0.1616, 0.2144, 0.6216]], "relaxed_in": "r²SCAN+rVV10", "starting_structure": "a measured one from the Crystallography Open Database"}, "ground_state": {"method": "r²SCAN+rVV10", "program": "our DFT code", "energy_above_hull_meV_per_atom": 0, "magnetic_order": "ferromagnetic"}, "notes_on_the_results": {"notes": ["The remaining notes are on the crystal's structure and ground state.", "Its volume ends 6% smaller than in the measured structure from which it began, which is beyond the usual error.", "r²SCAN puts europium's filled 4f states too high, which often closes a gap, and then makes its magnetic order unreliable. In that functional the crystal's electrons nearly fill whole bands, so the real one may well be a semiconductor.", "r²SCAN+rVV10 can choose the wrong magnetic order in a metal."]}, "run_times": {"this_property": ["Our DFT code, r²SCAN+rVV10 single point with Bader charges (28 atoms, 144 k-points, spin-polarised): 3.5 min on 16 vCPUs (AMD EPYC)."]}}